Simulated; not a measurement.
{"series": "Capture at the levels of Cu_Al in α-Al₂O₃", "what_changes": "the charge", "about": "These values are gathered from the members' own records, and the series may have further members that aren't given here. A pair of members is compared in the methods that have both. The methods disagree on it if two put it in opposite orders, each by more than any stated margin, and it's otherwise too close to tell if one is within that margin. Signs are counted likewise. A percentage is null where the mean size is within the margin. Agreement between methods doesn't show that they're right.", "quantities": [{"quantity": "the level above the valence band, in eV", "methods_and_checks": ["DFT, in supercells of 120 to 224 sites, with the screened hybrid HSE06, r²SCAN with 1/ε∞ of exact exchange (DD-r²SCAN), the middle-range hybrid HISS and plain r²SCAN. Each has its own band edges and its own curves, along the line between the two charges' minima. A small v is a vacancy. HSE06's levels passed their lab check, missing 55 measured ones, mostly in Si, Ge and GaN, by 0.13 eV on average (10% of the gap), while HISS's and r²SCAN's failed it. HSE06's differences within a host missed by 0.14 eV, nearly their own mean size, its only three in oxides were about 0.4 eV too shallow, and no gate oxide or silicon nitride was checked."], "members": [{"member": "(+1/0)", "HSE06": 0.33, "DD-r²SCAN": 1.06, "HISS": 0.5, "r²SCAN": 0.18}, {"member": "(0/-1)", "HSE06": 2.57, "DD-r²SCAN": 3.37, "HISS": 2.8, "r²SCAN": 2.36}, {"member": "(-1/-2)", "HSE06": 5.1, "DD-r²SCAN": 6.48, "HISS": 5.66, "r²SCAN": 4.3}], "agreement": {"margin": 0.03, "all methods": {"on_each_member's_sign": {"agree": 3, "disagree": 0}, "on_each_pair's_order": {"agree": 3, "disagree": 0}}, "DD-r²SCAN against HSE06": {"on_each_member's_sign": {"agree": 3, "disagree": 0}, "on_each_pair's_order": {"agree": 3, "disagree": 0}, "mean_difference": 0.97, "mean_absolute_difference_as_percent_of_the_mean_size": 36.4, "mean_absolute_difference_in_changes_between_members_as_percent_of_their_mean_size": 13.6}, "HISS against HSE06": {"on_each_member's_sign": {"agree": 3, "disagree": 0}, "on_each_pair's_order": {"agree": 3, "disagree": 0}, "mean_difference": 0.32, "mean_absolute_difference_as_percent_of_the_mean_size": 12.0, "mean_absolute_difference_in_changes_between_members_as_percent_of_their_mean_size": 8.2}, "r²SCAN against HSE06": {"on_each_member's_sign": {"agree": 3, "disagree": 0}, "on_each_pair's_order": {"agree": 3, "disagree": 0}, "mean_difference": -0.387, "mean_absolute_difference_as_percent_of_the_mean_size": 14.5, "mean_absolute_difference_in_changes_between_members_as_percent_of_their_mean_size": 13.6}}}, {"quantity": "the mean of the two charges' relaxation energies, in eV", "methods_and_checks": ["DFT, in supercells of 120 to 224 sites, with the screened hybrid HSE06, r²SCAN with 1/ε∞ of exact exchange (DD-r²SCAN), the middle-range hybrid HISS and plain r²SCAN. Each has its own band edges and its own curves, along the line between the two charges' minima. A small v is a vacancy. These missed their lab check: 20 in HSE06, mostly in GaN, were too large by 0.17 eV on average (53% of their mean), as an offset and not a factor, though changes within a host were good to 28%."], "members": [{"member": "(+1/0)", "note": "HSE06's and r²SCAN's rest on an extended curve.", "HSE06": 0.88, "DD-r²SCAN": 1.36, "r²SCAN": 0.73}, {"member": "(0/-1)", "HSE06": 1.15, "DD-r²SCAN": 1.29, "HISS": 1.24, "r²SCAN": 1.06}, {"member": "(-1/-2)", "HSE06": 1.56, "DD-r²SCAN": 1.62, "HISS": 1.64, "r²SCAN": 1.53}]}, {"quantity": "the classical barrier to capturing a hole, in eV, where the level is in the gap and the curves give one under 2.5", "methods_and_checks": ["DFT, in supercells of 120 to 224 sites, with the screened hybrid HSE06, r²SCAN with 1/ε∞ of exact exchange (DD-r²SCAN), the middle-range hybrid HISS and plain r²SCAN. Each has its own band edges and its own curves, along the line between the two charges' minima. A small v is a vacancy. These missed their lab check: half of 16 in HSE06 were 0.12 to 2.3 eV where the measured activation energy is under 0.09, so a high one doesn't show that the real capture is slow."], "members": [{"member": "(+1/0)", "note": "HISS's and r²SCAN's rest on an extended curve.", "HSE06": 0.08, "DD-r²SCAN": 0.0, "HISS": 0.06}, {"member": "(0/-1)"}, {"member": "(-1/-2)", "note": "HSE06's and r²SCAN's rest on an extended curve."}]}]}